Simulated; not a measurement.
{"formula": "K2PuCl4F2", "space_group": "P-1", "property": "orbital make-up of the electronic states", "method": {"name": "r²SCAN+U (U = 1 eV on Pu), with Löwdin's projections of the states", "program": "dft", "known_error": "We haven't tested it with a U on an f shell, and without a U another choice of orbitals often changes a share by 10 to 60% of itself, and typically moves a centre by 0.1 eV, or by 0.3 for an early metal's d and 0.7 for a metal's p."}, "notes": ["The DFT code projects the states on free atoms' orbitals, made orthogonal by Löwdin's method, and our own script averages over energy, so counts and shares are approximate.", "A shell's centre is the mean energy of the middle 80% of its filled states, over all its element's atoms, and its marks are the means around their 10% and 90% points. Its count includes its share of the bonds, so a formally empty shell has one too.", "What a shell has below the lowest energy that is counted, as in the 2s bands of N, O and F, is left out, so its count can be short.", "Energies are from the valence-band top, and states are counted down to −12 eV, or −17 for K 3p. A shell may have gaps between its marks, so its centre is a mean and needn't be a level. Weight in a distant band can pull a mark far out, and the centre too.", "The U lowers the filled states of the shell that it acts on and raises the empty ones, so these figures depend on its size.", "In reality the 5f states of Pu are much changed by spin–orbit coupling and by correlation, which are left out, so their figures are only a rough guide.", "The shares of the highest filled and the lowest empty state are means over any states that are degenerate with them. Those within 0.3 eV can differ, since a flatter band nearby can outweigh that state.", "The rest of the states lies in shells that aren't named, such as most elements' outer s, or in no orbital, as between the atoms. Most metals' empty p shells aren't projected on, so their neighbours' counts and shares take in part of that weight.", "The d shell of Pu is wide enough to take in part of the neighbours' states, so its weight in the filled states can be too high.", "The remaining notes are on the crystal's structure and ground state.", "r²SCAN+U can choose the wrong magnetic order, or give one to a crystal that really has none."], "caution": "The crystal's structure or ground state is in some doubt; see the notes after the results.", "structure": {"cell": {"a": 5.815, "b": 6.589, "c": 6.648, "alpha": 68.55, "beta": 86.16, "gamma": 77.94}, "sites": [["K", "2i", 0.3661, 0.3808, 0.2852], ["Pu", "1a", 0, 0, 0], ["Cl", "2i", 0.1735, 0.3588, 0.784], ["Cl", "2i", 0.2461, 0.9132, 0.3495], ["F", "2i", 0.2801, 0.7713, 0.9339]], "relaxed_in": "r²SCAN+U (U = 1 eV on Pu)", "starting_structure": "a calculated one, made by putting other elements into a structure from the Materials Project or the Crystallography Open Database and relaxing it with the learned potential PET-OMat"}, "values": {"filled_shells": {"K 3p": {"electrons_per_atom": 6.0, "centre_eV": -11.42, "lower_mark_eV": -11.5, "upper_mark_eV": -11.4}, "Pu 6d": {"electrons_per_atom": 1.4, "centre_eV": -2.64, "lower_mark_eV": -3.8, "upper_mark_eV": -1.3}, "Pu 5f": {"electrons_per_atom": 4.7, "centre_eV": -1.53, "lower_mark_eV": -3.2, "upper_mark_eV": -0.4}, "Cl 3p": {"electrons_per_atom": 5.5, "centre_eV": -1.33, "lower_mark_eV": -2.4, "upper_mark_eV": -0.5}, "F 2p": {"electrons_per_atom": 5.5, "centre_eV": -3.39, "lower_mark_eV": -4.3, "upper_mark_eV": -2.2}}, "shares_within_0.3_eV_of_the_valence_band_top_percent": {"Cl 3p": 67, "Pu 5f": 30, "F 2p": 2, "the rest": 2}, "shares_within_0.3_eV_of_the_conduction_band_bottom_percent": {"Pu 5f": 88, "Cl 3p": 9, "F 2p": 1, "the rest": 2}, "shares_of_the_highest_filled_state_percent": {"Cl 3p": 78, "Pu 5f": 20, "the rest": 1}, "shares_of_the_lowest_empty_state_percent": {"Pu 5f": 94, "Cl 3p": 4, "F 2p": 1, "the rest": 1}, "other_spins_edge_below_the_valence_band_top_eV": 0.4, "other_spins_edge_above_the_conduction_band_bottom_eV": 0.99, "top_and_bottom_have_opposite_spins": false}, "ground_state": {"method": "r²SCAN+U", "program": "dft", "energy_above_hull_meV_per_atom": 30, "magnetic_order": "ferromagnetic", "kind_of_order_is_decided_in_this_method": false}, "notes_on_the_results": {"notes": ["The highest energy at which K 3p holds most of the states is −11.29 eV, and the next band begins 6.85 eV above that.", "The remaining notes are on the crystal's structure and ground state.", "The crystal's relaxation moved far from the starting structure.", "The crystal's relaxation began in space group C2/m with 9 atoms in the primitive cell, and didn't keep that symmetry.", "The ground state's moments on plutonium are the spins alone, without the orbital moments that spin–orbit coupling brings. The real moments on plutonium, and their order, may be quite different, or they may vanish.", "The magnetic order is undecided, since the lowest states are too close to rank with confidence.", "The gap depends on the order: in r²SCAN+U and on the same k-points, another state, with opposed spins and no net moment, has a gap that is 0.06 eV wider.", "The electrons with a U may settle in several states, and this is the lowest that a search found in this cell. An order of f orbitals can distort a crystal far more here than it really does."]}, "run_times": {"this_property": ["r²SCAN+U single point with density of states (9 atoms, 80 k-points, 810-point k-mesh for the density of states, spin-polarised): 73 s on 16 vCPUs (Intel Xeon)."]}}